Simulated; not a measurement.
{"formula": "Cs3BSe3O12", "space_group": "P2_1/c", "property": "refractive index and optical absorption", "method": {"name": "r²SCAN by independent particles, moved to HSE06's gap, without excitons, local fields, phonons or spin–orbit coupling", "program": "dft", "known_error": "In our tests on 54 crystals with direct gaps over 1.2 eV, it missed the refractive index measured below the gap by 3% on average, while Abbe numbers were about a quarter too high, and absorption near the edge was often only half the measured."}, "notes": ["The remaining notes are on the crystal's structure and ground state.", "The gap in r²SCAN is typically 20 to 30% too narrow, by our tests."], "structure": {"cell": {"a": 11.483, "b": 8.046, "c": 15.842, "beta": 101.25}, "sites": [["Cs", "4e", 0.0369, 0.223, 0.4525], ["Cs", "4e", 0.3659, 0.0718, 0.1982], ["Cs", "4e", 0.3748, 0.7085, 0.9411], ["B", "4e", 0.1583, 0.0503, 0.7693], ["Se", "4e", 0.0088, 0.7051, 0.312], ["Se", "4e", 0.3149, 0.5722, 0.1675], ["Se", "4e", 0.3356, 0.1737, 0.9052], ["O", "4e", 0.0658, 0.075, 0.142], ["O", "4e", 0.078, 0.1959, 0.7722], ["O", "4e", 0.0887, 0.6059, 0.2466], ["O", "4e", 0.0876, 0.6643, 0.876], ["O", "4e", 0.2241, 0.0319, 0.8568], ["O", "4e", 0.2237, 0.0817, 0.7018], ["O", "4e", 0.2287, 0.6638, 0.0873], ["O", "4e", 0.2769, 0.142, 0.3919], ["O", "4e", 0.3584, 0.1073, 0.0037], ["O", "4e", 0.3604, 0.6937, 0.249], ["O", "4e", 0.4181, 0.0385, 0.6381], ["O", "4e", 0.4478, 0.151, 0.8582]], "relaxed_in": "r²SCAN", "starting_structure": "a calculated one from the Materials Project"}, "values": {"refractive_index_at_long_wavelengths": 1.62, "electronic_permittivity": 2.64, "refractive_index_at_589_nm": 1.64, "refractive_index_at_589_nm_by_polarisation": {"at 25° from a": 1.63, "along b": 1.64, "at 13° from c": 1.65}, "birefringence_at_long_wavelengths": 0.015, "birefringence_at_589_nm": 0.015, "abbe_number": 55, "onset_of_direct_absorption_at_1_per_μm_eV": 6.22, "onset_above_band_gap_eV": 0.69, "onset_of_direct_absorption_at_10_per_μm_eV": 7.06, "direct_absorption_at_589_nm_per_μm": 0, "efficiency_of_an_ideal_solar_cell_0.5_μm_thick_by_direct_absorption_percent": 0.0}, "ground_state": {"method": "r²SCAN", "program": "dft", "energy_above_hull_meV_per_atom": 0, "magnetic_order": "none"}, "notes_on_the_results": {"notes": ["Every transition is moved up by 1.30 eV, which makes the least direct gap 5.53 eV, as in HSE06. That is also its band gap.", "The transition across r²SCAN's least direct gap, at Γ, is forbidden or nearly so: its Kane energy 2|p|²/m is under 0.01 eV. The first transition at that point whose mean Kane energy is 1 eV or more lies 1.06 eV higher.", "Direct absorption that is under 1 per μm, but can still matter in a thick piece, begins at the least direct gap of 5.53 eV.", "Some polarisation reaches 1 per μm at 5.97 eV, and at 6.36 eV all of them do, a spread of 0.39 eV. The first polarisation lies perpendicular to the ab plane and the last at 5° from c, 15° apart. In between, the strongest absorption falls back to 0.75 per μm, at 6.09 eV.", "Up to 13 eV, the mean ε₂, smoothed by 0.1 eV, has peaks of 2.9 at 8.0 eV, 2.9 at 9.3 eV, 2.3 at 10.0 eV and 2.5 at 11.3 eV.", "The onsets share the error of HSE06's gap. In our tests on crystals other than halides to which it gave 4 to 6 eV, HSE06 missed 14 measured band gaps by 0.4 eV on average, nearly always too narrow, and 28 edges of absorption by as much, either way."]}, "run_times": {"this_property": ["HSE06 single point with band energies (76 atoms, 4 k-points, bands at 6 k-points): 83 s on 32 vCPUs (AMD EPYC).", "r²SCAN single point with independent-particle optics (76 atoms, 18 k-points, 578 bands, k·p interpolation between the k-points): 2.1 min on 16 vCPUs (AMD EPYC).", "r²SCAN single point with independent-particle optics (76 atoms, 18 k-points, 1 k-point for the optics, 148 empty bands): 99 s on 16 vCPUs (AMD EPYC).", "Together these used 1.7 vCPU-hours."]}}